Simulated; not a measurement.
{"formula": "K2ReBr6", "space_group": "Fm-3m", "property": "altermagnetism and spin splitting", "method": {"name": "r²SCAN+rVV10", "program": "dft", "known_error": "Its classing of a given order agreed with a second analysis for all 137 antiferromagnets in our tests, so it is as sure as the calculated order and structure."}, "notes": ["The values leave out spin–orbit coupling.", "The remaining notes are on the crystal's structure and ground state.", "Without a U, the gap in r²SCAN+rVV10 of a compound with moments on an open d shell can be several times too narrow.", "The magnetic orders were compared without spin–orbit coupling, which is strong on Re, and can change which is lowest.", "r²SCAN+rVV10 can choose the wrong magnetic order, or give one to a crystal that really has none."], "values": {"is_altermagnet": false, "largest_spin_moment_within_a_sphere_μB": 1.96}, "structure": {"cell": {"a": 10.303}, "sites": [["K", "8c", 0.25, 0.25, 0.25], ["Re", "4a", 0, 0, 0], ["Br", "24e", 0.2439, 0, 0]], "relaxed_in": "r²SCAN+rVV10", "starting_structure": "a measured one from the Crystallography Open Database"}, "ground_state": {"method": "r²SCAN+rVV10", "program": "dft", "energy_above_hull_meV_per_atom": 0, "magnetic_order": "antiferromagnetic"}, "notes_on_the_results": {"notes": ["In the calculated order, spins are opposed in 2/3 of the Re–Re pairs at 7.29 Å and in none at 10.30 Å. The real crystal's pattern can be another.", "It isn't an altermagnet, since a translation takes one spin's atoms to the other's, which makes the two spins' bands the same at every k-point. None of the orders that were searched is one."]}}